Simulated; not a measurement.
{"formula": "BPSe4", "space_group": "P222", "property": "orbital make-up of the electronic states", "method": {"name": "r²SCAN+rVV10, with Löwdin's projections of the states", "program": "our DFT code", "known_error": "In our tests on 61 crystals, our DFT code and VASP agreed within 0.05 eV on a centre and 1 point on a share nine times in ten, but another choice of orbitals often changes a share by 10 to 60% of itself, and typically moves a centre by 0.1 eV, or by 0.3 for an early metal's d and 0.7 for a metal's p."}, "notes": ["Our DFT code projects the states on free atoms' orbitals, made orthogonal by Löwdin's method, and our own script averages over energy, so counts and shares are approximate.", "A shell's centre is the mean energy of the middle 80% of its filled states, over all its element's atoms, and its marks are the means around their 10% and 90% points. Its count includes its share of the bonds, so a formally empty shell has one too.", "Energies are from the valence-band top, and states are counted down to −17 eV. A shell may have gaps between its marks, so its centre is a mean and needn't be a level. Weight in a distant band can pull a mark far out, and the centre too.", "The shares of the highest filled and the lowest empty state are means over any states that are degenerate with them. Those within 0.3 eV can differ, since a flatter band nearby can outweigh that state.", "The rest of the states lies in shells that aren't named, such as most elements' outer s, or in no orbital, as between the atoms.", "These states are calculated without spin–orbit coupling, which would split Se 4p.", "The remaining notes are on the crystal's structure and ground state.", "The gap in r²SCAN+rVV10 is typically 20 to 30% too narrow, by our tests."], "values": {"filled_shells": {"B 2p": {"electrons_per_atom": 2.3, "centre_eV": null, "lower_mark_eV": null, "upper_mark_eV": -2.1}, "P 3p": {"electrons_per_atom": 2.9, "centre_eV": null, "lower_mark_eV": null, "upper_mark_eV": -2.7}, "Se 4p": {"electrons_per_atom": 4.2, "centre_eV": -2.86, "lower_mark_eV": -6.7, "upper_mark_eV": -0.5}}, "shares_within_0.3_eV_of_the_valence_band_top_percent": {"Se 4p": 95, "P 3p": 1, "B 2p": 1, "the rest": 3}, "shares_within_0.3_eV_of_the_conduction_band_bottom_percent": {"Se 4p": 64, "B 2p": 3, "P 3p": 3, "the rest": 31}, "shares_of_the_highest_filled_state_percent": {"Se 4p": 97, "B 2p": 1, "P 3p": 1, "the rest": 2}, "shares_of_the_lowest_empty_state_percent": {"Se 4p": 64, "the rest": 36}}, "structure": {"cell": {"a": 5.69, "b": 5.697, "c": 8.928}, "sites": [["B", "1a", 0, 0, 0], ["B", "1f", 0.5, 0, 0.5], ["P", "1b", 0.5, 0, 0], ["P", "1h", 0.5, 0.5, 0.5], ["Se", "4u", 0.2293, 0.208, 0.8786], ["Se", "4u", 0.2939, 0.2319, 0.3766]], "relaxed_in": "r²SCAN+rVV10", "starting_structure": "a calculated one from the Open Quantum Materials Database"}, "ground_state": {"method": "r²SCAN+rVV10", "program": "our DFT code", "energy_above_hull_meV_per_atom": 57, "magnetic_order": "none"}, "notes_on_the_results": {"notes": ["Part of B 2p lies far down, among the s bands, which pull its lower mark down to −13.8 eV, and can pull its centre too, which comes out at −5.88 eV, so neither is given as a value.", "Part of P 3p lies far down, among the s bands, which pull its lower mark down to −13.7 eV, and can pull its centre too, which comes out at −6.43 eV, so neither is given as a value."]}, "run_times": {"this_property": ["Our DFT code, r²SCAN+rVV10 single point with density of states (12 atoms, 75 k-points, 700-point k-mesh for the density of states): 48 s on 16 vCPUs (AMD EPYC)."]}}